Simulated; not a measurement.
{"formula": "CuMgGe2O6", "space_group": "C2/c", "property": "orbital make-up of the electronic states", "method": {"name": "r²SCAN+U (U = 3 eV on Cu), with Löwdin's projections of the states", "program": "our DFT code", "known_error": "In our tests on eleven compounds of Cr to Ni, VASP's U, which acts on other orbitals than our DFT code's, gave the d states 1 to 9 points more of the valence edge, in one made the lowest empty state another band's, and moved the d states' centre up by up to 0.4 eV and the anion's p down by up to 0.6 in the five where those were compared, while another choice of orbitals often changes a share by 10 to 60% of itself."}, "notes": ["Our DFT code projects the states on free atoms' orbitals, made orthogonal by Löwdin's method, and our own script averages over energy, so counts and shares are approximate.", "A shell's centre is the mean energy of the middle 80% of its filled states, over all its element's atoms, and its marks are the means around their 10% and 90% points. Its count includes its share of the bonds, so a formally empty shell has one too.", "What a shell has below the lowest energy that is counted, as in the 2s bands of N, O and F, is left out, so its count can be short.", "Energies are from the valence-band top, and states are counted down to −12 eV, or −17 for Ge 4s. A shell may have gaps between its marks, so its centre is a mean and needn't be a level. Weight in a distant band can pull a mark far out, and the centre too.", "The U lowers the filled states of the shell that it acts on and raises the empty ones, so these figures depend on its size.", "The shares of the highest filled and the lowest empty state are means over any states that are degenerate with them. Those within 0.3 eV can differ, since a flatter band nearby can outweigh that state.", "The rest of the states lies in shells that aren't named, such as most elements' outer s, or in no orbital, as between the atoms. Most metals' empty p shells aren't projected on, so their neighbours' counts and shares take in part of that weight.", "The remaining notes are on the crystal's structure and ground state.", "In our tests on ten oxides and oxychlorides of divalent Cu, the gap in r²SCAN with a U missed measured ones by 0.4 eV on average, and was from 1.0 too narrow to 0.4 too wide.", "r²SCAN+U can choose the wrong magnetic order, or give one to a crystal that really has none."], "caution": "The crystal's structure or ground state is in some doubt; see the notes after the results.", "values": {"filled_shells": {"Cu 3d": {"electrons_per_atom": 9.2, "centre_eV": -3.21, "lower_mark_eV": -5.2, "upper_mark_eV": -1.1}, "Ge 4s": {"electrons_per_atom": 0.5, "centre_eV": -7.63, "lower_mark_eV": -8.5, "upper_mark_eV": -5.2}, "Ge 4p": {"electrons_per_atom": 1.0, "centre_eV": -4.52, "lower_mark_eV": -6.3, "upper_mark_eV": -2.3}, "O 2p": {"electrons_per_atom": 5.1, "centre_eV": -2.82, "lower_mark_eV": -6.0, "upper_mark_eV": -0.8}}, "shares_within_0.3_eV_of_the_valence_band_top_percent": {"O 2p": 65, "Cu 3d": 31, "Ge 4p": 1, "the rest": 3}, "shares_within_0.3_eV_of_the_conduction_band_bottom_percent": {"Cu 3d": 69, "O 2p": 21, "Ge 4p": 2, "Ge 4s": 1, "the rest": 7}, "shares_of_the_highest_filled_state_percent": {"O 2p": 70, "Cu 3d": 28, "the rest": 2}, "shares_of_the_lowest_empty_state_percent": {"Cu 3d": 69, "O 2p": 19, "Ge 4p": 2, "Ge 4s": 1, "the rest": 8}}, "structure": {"cell": {"a": 9.739, "b": 9.028, "c": 5.152, "beta": 103.59}, "sites": [["Cu", "4e", 0, 0.2331, 0.25], ["Mg", "4e", 0, 0.5921, 0.25], ["Ge", "8f", 0.1991, 0.0931, 0.7721], ["O", "8f", 0.1151, 0.2464, 0.6077], ["O", "8f", 0.1175, 0.4131, 0.1338], ["O", "8f", 0.1392, 0.0669, 0.0722]], "relaxed_in": "r²SCAN+U (U = 3 eV on Cu)", "starting_structure": "a calculated one from the Alexandria database"}, "ground_state": {"method": "r²SCAN+U", "program": "our DFT code", "energy_above_hull_meV_per_atom": 19, "magnetic_order": "antiferromagnetic"}, "notes_on_the_results": {"notes": ["The remaining notes are on the crystal's structure and ground state.", "The electrons with a U may settle in several states, and this is the lowest that a search found in this cell."]}, "run_times": {"this_property": ["Our DFT code, r²SCAN+U single point with density of states (20 atoms, 80 k-points, 891-point k-mesh for the density of states, spin-polarised): 2.2 min on 16 vCPUs (AMD EPYC)."]}}